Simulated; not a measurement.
{"formula": "C6H7O2P", "space_group": "Pna2_1", "property": "spin–orbit splittings at the band edges", "method": {"name": "r²SCAN with spin–orbit coupling", "program": "dft", "known_error": "In our tests on 11 semiconductors with no atom heavier than tellurium, r²SCAN's split-off energies were typically 5% under the measured ones (in Carrier and Wei, arXiv:cond-mat/0403409), while its gaps are usually too narrow, and its spin splittings have had only one test against measurement (Sakano et al., arXiv:1205.3005)."}, "notes": ["The bands, and so the gap, were made self-consistent with spin–orbit coupling, with no atom moved.", "Coordinates of k are in the reciprocal axes of the conventional cell.", "The remaining notes are on the crystal's structure and ground state.", "In a crystal of molecules, the gap in r²SCAN+rVV10 was typically 35 to 45% narrower than by G₀W₀ in our tests."], "values": {"r²SCAN_gap_without_the_coupling_eV": 4.29, "r²SCAN_gap_with_the_coupling_eV": 4.29, "valence_top_at": "near k = (0, 0.42, 0.08)", "conduction_bottom_at": "near k = (0.5, 0.5, 0.12)", "valence_spin_splitting_meV": 0, "conduction_spin_splitting_meV": 0}, "structure": {"cell": {"a": 7.548, "b": 5.393, "c": 14.938}, "sites": [["C", "4a", 0.0709, 0.2117, 0], ["C", "4a", 0.1189, 0.1856, 0.0893], ["C", "4a", 0.1189, 0.0301, 0.9379], ["C", "4a", 0.2151, 0.9792, 0.1167], ["C", "4a", 0.2105, 0.8188, 0.9663], ["C", "4a", 0.241, 0.2943, 0.5555], ["H", "4a", 0.0687, 0.0908, 0.2988], ["H", "4a", -0.0015, 0.3741, 0.978], ["H", "4a", 0.0835, 0.3285, 0.137], ["H", "4a", 0.1549, 0.5526, 0.2804], ["H", "4a", 0.1675, 0.1327, 0.5774], ["H", "4a", 0.256, 0.1751, 0.4185], ["H", "4a", 0.2409, 0.463, 0.6856], ["P", "4a", 0.0672, 0.0747, 0.8223], ["O", "4a", 0.0172, 0.3399, 0.8052], ["O", "4a", 0.2756, 0.4726, 0.2654]], "relaxed_in": "r²SCAN+rVV10", "starting_structure": "a measured one from the Crystallography Open Database"}, "ground_state": {"method": "r²SCAN+rVV10", "program": "dft", "energy_above_hull_meV_per_atom": 138, "magnetic_order": "none"}, "notes_on_the_results": {"notes": ["Without the coupling, neither edge is a threefold level that lies clear of the other bands, so no split-off energy is given.", "Spins at the valence edge: the band's two branches lie within 1 meV of each other. The edge lies 0.103 Å⁻¹ from the zone-boundary point k = (0, 0.5, 0), where time reversal makes them meet, and 26 meV higher than the band there. That is more than the splitting, so the edge has been moved by something else, and no linear coefficient describes it.", "Spins at the conduction edge: the band's two branches lie within 1 meV of each other. The edge lies 0.053 Å⁻¹ from the zone-boundary point k = (0.5, 0.5, 0), where time reversal makes them meet, and 7.4 meV lower than the band there. That is more than the splitting, so the edge has been moved by something else, and no linear coefficient describes it.", "The remaining notes are on the crystal's structure and ground state.", "Its volume ends 7% smaller than in the measured structure from which it began. The calculation leaves out thermal and zero-point expansion."]}, "run_times": {"this_property": ["r²SCAN single point (64 atoms, 18 k-points): 34 s on 4 vCPUs (Intel Xeon).", "r²SCAN single point (64 atoms, 64 k-points): 39 s on 16 vCPUs (Intel Xeon).", "r²SCAN single point with band energies, 3 runs (64 atoms, 18 k-points): from 11 s (bands at 24 k-points) to 39 s (bands at 37 k-points) on 16 vCPUs, summing to 81 s.", "r²SCAN+SOC single point with band energies (64 atoms, 18 k-points, with a search for the band edges over many further k-points): 94 s on 16 vCPUs (AMD EPYC).", "Together these used 59 vCPU-minutes."]}}